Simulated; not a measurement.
{"formula": "Co2TiGa", "space_group": "Fm-3m", "property": "relaxed structure and ground state", "method": {"name": "PBE", "program": "dft", "in_general": "The crystal is relaxed with density functional theory in a plane-wave PAW code, using PBE, a GGA functional, with spin. DFT starts from a learned potential's guess (PET-MAD or PET-OMat) where that lies near the starting structure, and from the starting structure too where the guess goes far. A few collinear magnetic orders are tried wherever a moment survives, and the relaxation keeps the starting symmetry unless such an order lowers it. All this is at 0 K, for perfectly ordered crystals, without zero-point energy, spin–orbit coupling, a Hubbard U or long-range dispersion forces."}, "values": {"volume_Å3_per_atom": 12.41, "density_g_per_cm3": 7.88, "formation_energy_eV_per_atom": -0.516, "band_gap_eV": 0.0, "magnetic_order": "ferromagnetic", "net_spin_moment_μB_per_formula_unit": 1.0, "largest_atomic_spin_moment_μB": 0.62}, "structure": {"cell": {"a": 5.834}, "sites": [["Co", "8c", 0.25, 0.25, 0.25], ["Ti", "4a", 0, 0, 0], ["Ga", "4b", 0.5, 0.5, 0.5]], "relaxed_in": "PBE", "starting_structure": "a measured one from the Crystallography Open Database", "before_relaxation": {"space_group": "Fm-3m", "cell": {"a": 5.848}, "sites": [["Co", "8c", 0.25, 0.25, 0.25], ["Ti", "4a", 0, 0, 0], ["Ga", "4b", 0.5, 0.5, 0.5]]}}, "measured": ["Measured at an unlisted temperature: a = 5.848 Å (Ooiwa, Journal of the Physical Society of Japan 54, 1581, 1985; COD 1525031). The relaxed volume is 0.7% smaller."], "notes_on_the_results": {"notes": ["Relaxed Co₂TiGa: space group Fm-3m, 4 atoms in the primitive cell, 12.41 Å³ per atom, 7.88 g/cm³", "Neighbours: Co has 4 Ti at 2.53 Å, 4 Ga at 2.53 Å and 6 Co at 2.92 Å. Ti has 8 Co at 2.53 Å and 6 Ga at 2.92 Å. Ga has 8 Co at 2.53 Å and 6 Ti at 2.92 Å.", "Formation energy: −0.516 eV per atom, from ferromagnetic hcp Co (space group P6_3/mmc), hcp Ti (space group P6_3/mmc) and α-Ga (space group Cmce).", "Magnetism: ferromagnetic, with a net moment of 1.00 μB per formula unit (μ₀M = 0.236 T). The moments within atomic spheres, whose radii are about 0.4 of each atom's shortest bond and so grow with it, are Co 0.62, Ti −0.13 μB.", "This is the lowest state found from eight collinear starts. On the structure relaxed from parallel spins, rougher runs with fewer k-points give the states these energies in meV per Co, by the share of Co–Co pairs that are opposed: parallel, 0; 1/3 at 2.92 Å, +5.5; 1/6 at 2.92 Å, +10.1; 2/3 at 2.92 Å (0.4 μB on Co), +31. With each relaxed and with the full k-points, the best other state lies 7.0 meV per Co higher. The list leaves out the state without moments, which lies at +41.", "Band gap (PBE): none, so it is a metal. The density of states at the Fermi level, averaged over about 0.1 eV, is 0.37 per eV per atom. Its spin polarisation is 95%, in favour of the majority spin. It isn't a half-metal: the minority spin has a gap of 0.14 eV, but the Fermi level lies 0.05 eV below it."]}, "run_times": {"this_calculation": ["PBE single point, 8 runs: from 3 s (4 atoms, 6×6×6 k-mesh, spin-polarised) to 77 s (8 atoms, 2,048 k-points, spin-polarised) on 4 vCPUs, summing to 2.4 min.", "PBE single point (16 atoms, 1,024 k-points, spin-polarised): 20 s on 16 vCPUs (AMD EPYC).", "PBE relaxation, 3 runs (spin-polarised): from 4 s (4 atoms, 9×9×9 k-mesh, 5 steps) to 52 s (8 atoms, 392 k-points, 6 steps) on 4 vCPUs, summing to 92 s.", "PBE relaxation, 3 runs (spin-polarised, 5 steps): from 15 s (16 atoms, 196 k-points) to 26 s (16 atoms, 1,024 k-points) on 16 vCPUs, summing to 61 s.", "PBE single point, 4 runs (spin-polarised, light settings): from 4 s to 27 s (both of those: 4 atoms, 9×9×9 k-mesh) on 4 vCPUs, summing to 59 s.", "PBE single point with band energies, 3 runs (4 atoms, 16×16×16 k-mesh, spin-polarised): from 19 s (bands at 2 k-points) to 30 s (bands at 145 k-points) on 4 vCPUs (Intel Xeon), summing to 69 s.", "Together these used 46 vCPU-minutes."]}}